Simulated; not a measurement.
{"material": "amorphous SiO₂/largely crystalline HfO₂ with an oxide layer of 75% Sc and 25% Mo", "family": "dipole layers between amorphous silica and largely crystalline hafnia", "design": {"dopant": "Sc", "codopant": "Mo", "share": 25}, "added_cations_1e14_per_cm2": {"Mo": 1.81, "Sc": 5.44}, "method": "Learned potentials made this structure. NEP89 quenched the two films, and PET-MAD relaxed them, and then, with every mass set to 25 u, melted the middle of the stack at 5000 K, held it at 3200 K for 4.5 ps, cooled it to 1400 K in 9 ps and then to 100 K, and relaxed it. r²SCAN at 500 eV (PAW, Γ point, dipole correction) then relaxed it for up to 12 steps, towards 0.12 eV/Å. Atoms tagged 0 stayed where the potentials put them, and those tagged 2 moved as one body. The undoped stacks' and crystalline oxides' values were calculated beforehand in the DFT code, with the same PAW files. A threshold shift is the vacuum step of a blank, which is the same stack with a layer of HfO₂, less this stack's.", "check_against_measurements": "This method missed its check: for six elements, differences between mean shifts were 0.32 V off, where 0.25 was allowed and predicting no change gives 0.44. That supports a large change's direction, and not its size. The other quantities are unchecked. No measured shift was compared for Mo. Measured with Sc alone, in other stacks: −0.05 V for a whole film of its oxide, with fixed charge taken out (Adachi et al., ECS Transactions 11(4), 157, 2007).", "limits": "There is no silicon channel, gate metal or fixed charge, and the layer was put at the interface by hand. The potentials have no explicit long-range electrostatics. PET-MAD's energies favour large dipoles more than r²SCAN's do, so it probably exaggerates differences between layers. The slab's free faces can set its gap. The melt's height is fixed by an assumed volume for each oxide, which the added thickness mostly repeats.", "note": "This is one small glass. Its step scatters from glass to glass by 0.6 to 1.2 V, depending on the layer, so only the mean of many is a prediction. A state's shares are as the DFT code divides it among the atoms, and another division would give other shares.", "zero_of_the_shifts": "The blank only adds HfO₂ to HfO₂, which should shift nothing, yet its vacuum step lies 0.26 ± 0.05 V from that of the stack with no layer, for an unknown cause. So the zero of these shifts is unsure by about that much, and those from the blank were mostly more negative than the measured ones. This layer's mean shift is negative from the blank and positive from the stack with no layer, so the calculation doesn't show which way it moves a threshold.", "threshold_shift_of_all_cells_V": {"mean": -0.052, "standard_error": 0.078, "cells": 125, "mean_from_the_stack_with_no_layer": 0.204}, "r2SCAN": {"vacuum_step_hafnia_less_silica_eV": -2.288, "slab_gap_eV": 1.887, "highest_filled_state_shares": {"O": 0.95, "Si": 0.02, "Hf": 0.0, "Sc": 0.02, "Mo": 0.0}, "lowest_empty_state_shares": {"O": 0.4, "Si": 0.0, "Hf": 0.02, "Sc": 0.03, "Mo": 0.55}, "threshold_shift_V": 1.319, "largest_force_left_eV_per_angstrom": 0.13, "dopants": {"Mo": {"effective_coordination_number": 4.01, "oxygen_bond_angstrom": 1.778, "share_of_its_oxygens_on_Si": 0.11, "share_of_its_oxygens_on_Hf": 0.33}, "Sc": {"effective_coordination_number": 4.89, "oxygen_bond_angstrom": 2.078, "share_of_its_oxygens_on_Si": 0.43, "share_of_its_oxygens_on_Hf": 0.53}}, "Si_O_Si_bridges": 41, "oxygens_on_one_Si": 14, "O_O_bonds": 0}, "structure_from_the_learned_potentials": {"cell_angstrom": [10.5, 10.5, 29.0], "elements": "O O O Si O O Si O O Si Si Si O O Si Si O Si O Si O Si Si Si O O Si O Si O O O Si Si O O Si O O Si O O Si O O O O O O O O O O Si O Si Si O O Si O O O O O O O O Si O O O O Hf Hf O O O O O O O O Hf Hf O O Hf O O O Hf O O O O Hf Hf O O O O Hf O Hf O O O Hf O Hf Hf O O O O O Hf Hf Hf O O O Hf Hf O O Hf O Hf O O O Hf O Hf O O O O Hf O Hf O Sc O Sc O O O Mo O Sc O O O O O Sc O Mo O Sc Sc O O O", "tags": "01101111001111000100001000001101110101111011110100001100111001111000101021211221222121121211111111222211122221221211122112212211122222112112221111111111111111111111111", "positions_angstrom": [[9.99, 1.163, 5.278], [6.659, 1.27, 10.972], [5.986, 9.336, 10.485], [6.334, 0.602, 7.068], [10.106, 8.248, 9.264], [8.991, 5.156, 11.636], [9.3, 3.806, 10.756], [0.148, 8.854, 11.691], [8.33, 4.993, 7.77], [7.31, 4.896, 9.034], [1.054, 2.923, 8.754], [4.647, 9.191, 9.591], [8.597, 10.077, 10.432], [1.881, 8.931, 13.437], [10.016, 8.405, 7.658], [2.273, 7.023, 6.888], [2.165, 5.665, 5.99], [7.767, 6.261, 11.553], [5.89, 4.426, 8.354], [10.462, 2.546, 6.067], [2.137, 4.033, 8.059], [7.879, 7.685, 5.844], [3.936, 4.027, 10.842], [8.198, 4.75, 6.154], [9.816, 9.944, 7.158], [5.176, 10.099, 6.516], [4.969, 8.501, 6.738], [7.59, 0.715, 6.049], [6.103, 9.411, 15.096], [7.071, 6.075, 10.082], [8.616, 7.689, 7.282], [5.049, 3.644, 11.957], [1.15, 7.847, 12.453], [9.423, 8.717, 10.668], [2.608, 6.528, 8.413], [7.976, 3.638, 9.86], [9.007, 10.452, 5.833], [0.822, 6.577, 13.378], [4.053, 5.587, 10.302], [7.066, 0.008, 10.088], [2.466, 4.027, 11.525], [3.49, 7.952, 6.293], [5.513, 6.751, 13.731], [9.252, 3.905, 14.693], [0.118, 3.725, 9.836], [1.096, 2.664, 16.43], [8.546, 9.016, 5.081], [8.427, 7.71, 11.447], [6.987, 0.029, 8.433], [0.841, 7.789, 6.937], [8.214, 6.169, 5.311], [1.482, 3.083, 5.706], [3.564, 8.283, 10.336], [1.691, 9.462, 14.962], [6.249, 7.796, 6.0], [5.566, 3.624, 6.955], [3.018, 6.796, 9.988], [6.737, 6.141, 12.806], [1.829, 1.674, 9.452], [2.477, 4.132, 6.474], [10.492, 2.224, 7.65], [9.446, 2.65, 11.94], [3.656, 1.093, 11.547], [4.007, 0.138, 9.166], [5.977, 8.338, 13.91], [5.664, 2.043, 7.268], [4.088, 3.887, 6.327], [4.992, 8.235, 8.327], [3.366, 1.417, 9.998], [6.736, 4.058, 5.907], [1.864, 6.863, 11.206], [9.41, 3.754, 5.724], [3.724, 0.344, 21.905], [9.262, 0.262, 19.814], [2.311, 5.601, 22.39], [2.71, 3.678, 18.311], [2.664, 9.116, 20.201], [8.932, 2.103, 23.87], [8.934, 9.098, 23.871], [10.374, 2.11, 20.012], [1.196, 0.352, 22.105], [6.447, 3.853, 22.105], [0.874, 9.102, 23.917], [6.618, 5.601, 18.681], [10.228, 0.351, 23.497], [0.209, 9.547, 15.639], [2.609, 5.608, 20.225], [2.312, 9.101, 22.39], [5.343, 6.27, 15.314], [8.933, 5.603, 23.872], [2.534, 8.425, 15.944], [9.303, 3.935, 19.862], [7.851, 2.157, 20.066], [8.0, 0.03, 18.25], [7.85, 5.591, 20.289], [2.602, 2.022, 20.247], [4.031, 7.366, 19.845], [6.735, 2.101, 18.373], [8.976, 7.346, 21.913], [3.682, 9.099, 23.863], [8.976, 0.347, 21.914], [0.874, 2.102, 23.918], [3.914, 7.12, 16.453], [2.743, 0.419, 18.146], [1.381, 5.692, 18.631], [6.448, 0.354, 22.105], [3.723, 3.848, 21.907], [1.195, 3.851, 22.102], [4.976, 7.351, 23.492], [10.396, 5.642, 20.102], [7.564, 9.102, 22.398], [2.31, 2.102, 22.39], [2.472, 0.371, 15.138], [6.122, 2.102, 23.918], [5.252, 7.025, 18.054], [5.145, 5.571, 20.103], [5.186, 9.084, 19.63], [4.975, 0.35, 23.49], [10.228, 3.851, 23.496], [1.342, 2.027, 18.617], [0.091, 0.404, 18.099], [1.197, 7.351, 22.104], [6.449, 7.353, 22.107], [4.104, 3.762, 19.805], [4.976, 3.851, 23.491], [6.122, 5.601, 23.919], [4.038, 6.5, 13.166], [6.598, 9.058, 18.116], [0.2, 7.291, 18.227], [7.562, 2.102, 22.397], [3.681, 2.1, 23.861], [3.683, 5.603, 23.862], [0.876, 5.6, 23.917], [10.228, 7.35, 23.496], [7.789, 7.351, 18.291], [9.245, 7.428, 19.779], [3.725, 7.347, 21.906], [7.488, 9.441, 15.977], [10.43, 9.116, 19.957], [8.973, 3.85, 21.914], [7.563, 5.602, 22.399], [6.122, 9.104, 23.918], [4.035, 0.336, 19.737], [2.452, 3.952, 14.38], [2.38, 5.434, 12.845], [0.182, 3.952, 18.255], [4.055, 0.466, 16.201], [2.747, 7.345, 18.303], [5.113, 8.96, 16.41], [5.613, 3.835, 18.254], [8.754, 2.547, 13.637], [5.472, 0.558, 17.956], [9.39, 3.547, 16.672], [9.304, 1.101, 14.438], [4.062, 2.869, 9.674], [5.16, 2.041, 19.977], [7.047, 2.503, 13.605], [4.009, 2.589, 16.178], [5.34, 1.754, 12.335], [8.228, 2.035, 16.818], [2.594, 3.615, 16.06], [8.155, 4.264, 18.134], [1.345, 9.064, 18.466], [9.19, 0.086, 16.338], [5.48, 0.344, 14.696], [2.558, 5.445, 16.566], [7.88, 9.073, 20.269]]}, "structure_after_r2SCAN": {"cell_angstrom": [10.5, 10.5, 29.0], "elements": "O O O Si O O Si O O Si Si Si O O Si Si O Si O Si O Si Si Si O O Si O Si O O O Si Si O O Si O O Si O O Si O O O O O O O O O O Si O Si Si O O Si O O O O O O O O Si O O O O Hf Hf O O O O O O O O Hf Hf O O Hf O O O Hf O O O O Hf Hf O O O O Hf O Hf O O O Hf O Hf Hf O O O O O Hf Hf Hf O O O Hf Hf O O Hf O Hf O O O Hf O Hf O O O O Hf O Hf O Sc O Sc O O O Mo O Sc O O O O O Sc O Mo O Sc Sc O O O", "tags": "01101111001111000100001000001101110101111011110100001100111001111000101021211221222121121211111111222211122221221211122112212211122222112112221111111111111111111111111", "positions_angstrom": [[9.99, 1.163, 5.278], [6.71, 1.266, 10.97], [6.012, 9.333, 10.484], [6.334, 0.602, 7.068], [10.127, 8.243, 9.268], [9.134, 5.126, 11.536], [9.34, 3.773, 10.649], [0.211, 8.855, 11.704], [8.33, 4.993, 7.77], [7.31, 4.896, 9.034], [1.081, 2.905, 8.725], [4.67, 9.184, 9.601], [8.617, 10.05, 10.449], [2.247, 8.807, 13.177], [10.016, 8.405, 7.658], [2.273, 7.023, 6.888], [2.165, 5.665, 5.99], [7.907, 6.212, 11.467], [5.89, 4.426, 8.354], [10.462, 2.546, 6.067], [2.137, 4.033, 8.059], [7.879, 7.685, 5.844], [3.948, 3.989, 10.863], [8.198, 4.75, 6.154], [9.816, 9.944, 7.158], [5.176, 10.099, 6.516], [4.969, 8.501, 6.738], [7.59, 0.715, 6.049], [6.458, 9.319, 14.688], [7.165, 6.132, 10.02], [8.616, 7.689, 7.282], [5.022, 3.637, 12.015], [1.248, 7.814, 12.364], [9.473, 8.712, 10.68], [2.608, 6.528, 8.413], [7.952, 3.634, 9.852], [9.007, 10.452, 5.833], [0.969, 6.578, 13.362], [4.093, 5.59, 10.39], [7.094, -0.002, 10.081], [2.461, 4.054, 11.51], [3.49, 7.952, 6.293], [5.89, 6.59, 13.73], [9.718, 3.664, 14.377], [0.152, 3.762, 9.749], [1.642, 2.42, 16.124], [8.546, 9.016, 5.081], [8.523, 7.678, 11.49], [6.987, 0.029, 8.433], [0.841, 7.789, 6.937], [8.214, 6.169, 5.311], [1.482, 3.083, 5.706], [3.614, 8.248, 10.355], [2.076, 9.363, 14.692], [6.249, 7.796, 6.0], [5.566, 3.624, 6.955], [3.063, 6.776, 9.96], [6.845, 5.884, 12.643], [1.857, 1.677, 9.46], [2.477, 4.132, 6.474], [10.492, 2.224, 7.65], [9.481, 2.513, 11.703], [3.715, 1.104, 11.563], [4.01, 0.119, 9.184], [6.336, 8.177, 13.583], [5.664, 2.043, 7.268], [4.088, 3.887, 6.327], [4.992, 8.235, 8.327], [3.391, 1.405, 10.016], [6.736, 4.058, 5.907], [1.896, 6.82, 11.148], [9.41, 3.754, 5.724], [4.387, 0.185, 21.532], [9.845, 0.079, 19.424], [2.975, 5.442, 22.016], [3.369, 3.428, 17.892], [3.292, 8.965, 19.834], [9.596, 1.943, 23.496], [9.598, 8.939, 23.497], [10.959, 1.962, 19.666], [1.86, 0.192, 21.731], [7.111, 3.693, 21.732], [1.538, 8.943, 23.543], [7.211, 5.495, 18.239], [10.892, 0.191, 23.124], [0.56, 9.507, 15.234], [3.236, 5.418, 19.838], [2.976, 8.942, 22.017], [6.075, 6.157, 15.285], [9.597, 5.443, 23.499], [2.788, 8.333, 15.781], [9.898, 3.805, 19.48], [8.455, 2.011, 19.687], [8.501, -0.182, 17.898], [8.434, 5.444, 19.891], [3.219, 1.87, 19.883], [4.643, 7.238, 19.455], [7.293, 1.899, 18.035], [9.639, 7.186, 21.539], [4.346, 8.94, 23.49], [9.64, 0.187, 21.54], [1.537, 1.943, 23.544], [4.292, 6.971, 16.021], [3.311, 0.262, 17.783], [1.95, 5.565, 18.285], [7.112, 0.194, 21.731], [4.386, 3.689, 21.533], [1.858, 3.692, 21.728], [5.639, 7.192, 23.118], [10.992, 5.504, 19.757], [8.227, 8.943, 22.024], [2.974, 1.943, 22.016], [2.926, 0.227, 14.828], [6.785, 1.942, 23.545], [5.801, 6.965, 17.666], [5.758, 5.435, 19.674], [5.801, 8.964, 19.269], [5.639, 0.191, 23.117], [10.892, 3.691, 23.122], [1.902, 1.847, 18.28], [0.651, 0.25, 17.745], [1.861, 7.191, 21.73], [7.112, 7.193, 21.733], [4.734, 3.614, 19.416], [5.639, 3.692, 23.117], [6.786, 5.442, 23.545], [4.236, 6.515, 13.743], [7.03, 8.863, 17.605], [0.761, 7.128, 17.848], [8.226, 1.943, 22.023], [4.344, 1.94, 23.487], [4.346, 5.443, 23.488], [1.539, 5.441, 23.543], [10.891, 7.191, 23.122], [8.338, 7.271, 17.927], [9.826, 7.295, 19.401], [4.388, 7.188, 21.532], [7.823, 9.317, 15.6], [11.054, 8.955, 19.553], [9.636, 3.69, 21.54], [8.226, 5.443, 22.025], [6.786, 8.944, 23.544], [4.621, 0.178, 19.372], [2.737, 3.916, 14.168], [2.549, 5.485, 12.814], [0.822, 3.795, 17.931], [4.492, 0.378, 15.895], [3.319, 7.2, 17.947], [5.43, 8.878, 15.976], [6.252, 3.663, 17.889], [8.882, 2.403, 13.42], [5.994, 0.412, 17.55], [10.002, 3.414, 16.326], [9.271, 0.828, 14.056], [4.086, 2.86, 9.687], [5.772, 1.874, 19.614], [7.195, 2.647, 13.526], [4.56, 2.472, 15.643], [5.419, 1.724, 12.369], [8.819, 1.908, 16.537], [3.101, 3.437, 15.777], [8.81, 4.231, 17.721], [1.927, 8.9, 18.021], [9.552, -0.043, 15.974], [5.868, 0.254, 14.27], [3.036, 5.295, 16.305], [8.563, 8.921, 19.97]]}, "run_times": ["melt and quench of 2 cells with the learned potential PET-MAD, 64 runs (167 atoms): 2,486 to 5,265 s each on 4 vCPUs (AMD EPYC, Intel Xeon).", "r²SCAN relaxation, 127 runs (167 atoms): 100 to 968 s each on 16 vCPUs (AMD EPYC, Intel Xeon).", "HSE06 single point, 4 runs (167 atoms): 435 to 449 s each on 16 vCPUs (AMD EPYC)."]}